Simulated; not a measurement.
{"film": "amorphous In–Ga–Zn oxide (In:Ga:Zn = 1:3:2)", "defect": "a proton", "series": "Protons in whole cells of amorphous In–Ga–Zn oxides, from film to film", "method": "Plane-wave PAW DFT in our DFT code, at the one k-point (¼, ¼, ¼) and at the film's own fixed lattice. r²SCAN found the structures, with the middle of a smooth cutoff at 330 eV in the searches and then at 540 eV. HSE06, DD-PBE0 and HISS are single points at those structures, at 510 eV. DD-PBE0 has 1/ε∞ = 0.294 of exact exchange, by the film's calculated ε∞, and HISS is a double range-separated hybrid. An even number of electrons was relaxed without spin, and then tested for a lower magnetic state in r²SCAN, but not in the hybrids. \"HSE06, relaxed\" has each structure converged again in HSE06. The search alone was at the k-point (½, ½, ½). A site is named by the metals about its O in the perfect film. The proton was relaxed from three starts on every O, and from more on the lower ones, with no anneal of the film. The hydride was relaxed in holes throughout the cell, and again about the lowest. A minimum or a hop wasn't kept if its atoms that move over 0.5 Å are 20 or more, and form a chain across the cell, and so join their own images. A glass can relax for good when it's disturbed. So at low or limiting minima the defect was undone and the film relaxed, and any gain of over 0.05 eV was added back there, and at each minimum that is nearer to that film than to the first. That test can miss a gain, so a low site may still owe some of its depth to one. It can also find a gain that a form hadn't taken, which puts that form too high. At −1, H was also searched throughout the cell as a hydroxyl beside two electrons that metals trap, mostly by drawing two metals together as the O between them made way. That search was at (¼, ¼, ¼), and passed over any form whose undoing left the glass itself lower. Each such form has its own correction for images. It had no hops, so how fast it arises is unknown. Hops between those minima were then tried in rounds, the likeliest to carry the flow first, by nudged elastic bands or from guessed saddles, and each saddle was converged and relaxed down both sides. It gets the lesser of their gains, and lies no lower than either. A converged elastic band also joins its own ends, at its top, and a low one that failed to was run longer, with twice the images. A band can step over a narrow saddle or a gain, or pass through a minimum or a hop that spans the cell, and so may join its ends too low. The search paired only minima whose O lie within 3.5 Å in the perfect film, and tried at most two hops between two O. But the film can shift two O together, so a last stage also allowed pairs whose O lie further apart, and any hop that was guessed to be low. It tried those that were likely to lower the way across, in up to six rounds. The long-range barrier is the top of the lowest way that was found from a site to its own periodic image, over the cell's lowest site, without the zero-point energy. The diffusivity D is that of one defect in equilibrium on the whole periodic network, as the mean of three axes. The search aims at the lowest way in any direction, so D is often that of one channel, which repeats from cell to cell. Rates are from harmonic transition-state theory with quantum modes and no thermal expansion, times Skodje and Truhlar's tunnelling factor for a parabolic barrier. A prefactor is one saddle's rate divided by exp(−barrier/kT), so it includes the zero-point energy, which the barrier leaves out. Every method's rate has r²SCAN's prefactor, in which any other mode within 15 cm⁻¹ of zero counts as 15. The modes are the whole cell's, at the search's settings. A site's share of the time includes its vibrations' free energy, and a rate from the lowest site counts only for that site's share. Only the sites and saddles that matter most were converged at 540 eV, and have their own hybrids and modes. The rest keep the search's energies, moved as those moved on average, though a hybrid can reorder them by a few tenths of an eV. A linear fit of ours, of the hybrids' energies to interatomic distances, then picked any further minima of charge +1 that a hybrid might put under the lowest, and up to three of those were converged too. One was passed over if it lay in another relaxed film, or if its own or a neighbour's undoing showed a gain in r²SCAN, or by that fit one of over half its depth in a hybrid. No value is the fit's. It also picked saddles to converge, where their assumed heights made a hybrid's way across seem too low or too high. A step's free energy is never taken as lower than that of either end. Where unconverged minima more than halved D in that way, the weightiest were converged too. A missed hop would make D too low, and a missed deeper site too high. A real film also has rarer and deeper sites than one cell, and other defects that trap, so fewer defects should move more slowly there. A formation energy has the Fermi level at the same method's conduction edge, with the atoms at rest, counts O from ½O₂ and H from ½H₂, and has Kumagai and Oba's correction for a charge's images, as the mean over the cell's converged structures at that charge. The level is the Fermi level at which the lowest forms that were found at the two charges tie, wherever they lie in the cell. It's counted from that edge, so one in the gap is negative. D at the edge is for the Fermi level at the conduction edge, if the proton freely becomes the cell's lowest hydride or, where that was searched, its lowest hydroxyl beside two trapped electrons, which are assumed not to move. It counts H's own three modes in each. A hydride can in fact hop, which may raise it by several decades where the (+1/−1) level is in the gap, while a lower form at −1 would lower it. In, Ga and Zn count as bonded to O within 2.65, 2.35 and 2.5 Å, and to H within 2.45, 2.2 and 2.25. A bond to O is broken or made if it passes that by 0.15 Å on both sides.", "film's_making": "The film is modelled by 8 cubic, periodic and stoichiometric cells of 168 atoms, with no surface and no hydrogen of their own. A learned potential cooled each from a melt, at 10 K/ps from 1,900 to 700 K, at no pressure. r²SCAN relaxed the cells to zero pressure, though a cube keeps a shear stress of about 1 GPa, and aged them: it put a vacancy (neutral, and +2) or a proton at each O, or a hydride beside each metal atom, relaxed, undid that and relaxed again, and kept any form that was over 0.04 eV lower with no O–O or metal–metal bond. A wider search can still find lower ones. A sputtered or ALD film isn't made so, and its structure may differ.", "known_errors": "In six cells of different compositions, r²SCAN's search went on with more starts at every O and about 70% more hops, but within its limits on which minima it pairs. That moved the barrier by at most 0.04 eV (3%), and D at 300 °C by at most 0.4 of a decade. An anneal by a learned potential, of 32 ps at up to 900 K, then led to a deeper site in two, by 0.12 and 0.18 eV (9 and 15% of the barrier, and about a decade in D), or in all six, by up to 0.5, if changes that span the cell count. In 14 cells the lowest site and the two weightiest saddles were converged again in a cell eight times as large, in r²SCAN at the lower cutoff and with no new search. The heights of 27 saddles moved by 0.12 eV (root mean square; 9% of the mean barrier), and by up to 0.3, while 1 didn't converge. None of those cells was of lowered density. Some of a site's depth in a hybrid may be a gain of the film's that r²SCAN lacks. The remaining tests were of single hops in such films. At the full cutoff and with opposite finite differences, 12 hops' r²SCAN prefactors moved by 0.08 of a decade (root mean square; 20%), but the harmonic approximation itself wasn't tested. At the same structures, 31 r²SCAN barriers differed in VASP by 0.05 eV (root mean square; 6%). Against the RPA at the same structures, 36 barriers of defects with H were on average 12% lower in r²SCAN, and 7 to 8% in HSE06 and DD-PBE0, while HISS's scattered by 12%. For 24 of bare vacancies, the root mean square difference was 5% in HSE06 and DD-PBE0, 10% in r²SCAN and 14% in HISS.", "lab_check": "For H⁺ in crystalline In₂O₃, HSE06's diffusivity at 450 °C was 6 times the measured one, within our bar of 30 times, but its activation energy was 44% (0.21 eV) too high, which misses our bar of 25%. In amorphous InGaZnO₄, HSE06's diffusivity (a geometric mean of eight cells) was off from four measured ones by a factor of 12 (from the logarithms' root mean square), within the bar of 30, being about 12 times too low at 100 °C and 19 times too high at 400. Its activation energy was 54% (0.44 eV) over the slope through those four, which misses the bar of 25%, and the other methods' were 46 to 68% over. The search was widened after the first comparison, in which HSE06 had a factor of 14 and 61%. The four are from one study, by way of a later paper's figure, of films rich in H whose ratio we took to be 1:1:1, and don't lie on one line: deuterium's slope up to 200 °C is 0.89 eV, and H's from 300 °C is 1.29. In crystalline ZnO, where we set no bar as measured slopes disagree, HSE06's diffusivity at 300 °C was about 85 times two measured ones, which traps may lower. Models of films' anneals and transistors' drift that were built on like calculations have missed their tests against measurements.", "cell": {"name": "cell 4", "atoms": "In12 Ga36 Zn24 O96", "side_Å": 12.92, "film's_density_g/cm³": 5.48, "defects_per_cm³": "5e+20"}, "search": "432 relaxations and 362 tried hops (2 of them in the last stage) gave 284 minima and 288 saddles that were kept. Of those, 6 sites and 14 tops were converged at 540 eV and kept, which in r²SCAN at 300 °C have 100% of the defect's time and 80% of the resistance. The main ones are given.", "lowest_sites": [{"site": "O 89 (InGaZn)", "hydrogen": [{"nearest_O_Å": 0.998, "next_O_Å": 1.71, "between_those_O_Å": 2.67, "nearest_O's_metals": "Ga at 1.93 Å (4 O), In at 2.29 Å (5 O)", "Bader_charge_e": 0.63}], "film's_change": {"furthest_move": "Zn by 0.49 Å", "bonds_made": "2 Zn–O"}, "over_the_lowest_eV": {"r²SCAN": 0.0, "HSE06": 0.0, "DD-PBE0": 0.0, "HISS": 0.0, "HSE06, relaxed": 0.0}, "share_of_the_defect's_time_in_r²SCAN": {"100 °C": "96%", "400 °C": "79%"}}, {"site": "O 160 (In2Ga)", "hydrogen": [{"nearest_O_Å": 1.021, "next_O_Å": 1.61, "between_those_O_Å": 2.62, "nearest_O's_metals": "Ga at 1.88 Å (4 O), In at 2.27 Å (6 O), In at 2.42 Å (5 O)", "Bader_charge_e": 0.64}], "film's_change": {"furthest_move": "O by 0.34 Å"}, "over_the_lowest_eV": {"r²SCAN": 0.14, "HSE06": 0.15, "DD-PBE0": 0.16, "HISS": 0.17, "HSE06, relaxed": 0.15}, "share_of_the_defect's_time_in_r²SCAN": {"100 °C": "1%", "400 °C": "7%"}}], "lowest_way_across_in_r²SCAN": {"steps": 20, "sites": "O 131 (InGaZn2), O 100 (InZn3), O 130 (InGaZn), O 146 (InGa2), O 136 (In3Zn), O 160 (In2Ga), O 89 (InGaZn), O 152 (GaZn2), O 109 (GaZn2), O 161 (In2Zn2), O 131 (InGaZn2)"}, "limiting_steps": [{"step": "the proton moves to another O", "top": "a saddle", "sites": ["In2Zn2", "InGaZn2"], "H_moves_Å": 2.02, "film's_change": {"furthest_move": "Zn by 0.64 Å", "move_over_0.5_Å": "1 Zn", "bonds_broken": "1 Zn–O", "bonds_made": "1 Zn–O"}, "hydrogen": [{"nearest_O_Å": 1.087, "next_O_Å": 1.46, "between_those_O_Å": 2.54, "nearest_O's_metals": "Zn at 2.14 Å (4 O), In at 2.14 Å (5 O), Zn at 2.17 Å (5 O)", "Bader_charge_e": 0.61}], "atoms_within_3.5_Å_of_the_moving_H_xyz": "H 0.00 0.00 0.00; O -0.47 -0.82 -0.54; O 0.41 1.19 0.74; Zn -0.91 1.02 -1.60; Zn -0.38 -1.66 1.42; O 1.04 1.05 -1.97; Ga 2.09 -0.35 -1.49; O 2.48 -0.89 0.22; O 0.74 -0.62 2.61; In -0.72 0.89 2.63; O -2.00 -0.64 2.03; In 2.31 0.77 1.66; Zn 0.68 2.88 -0.16; In -1.24 -2.45 -1.70; O -3.00 1.08 -0.71; O -0.97 2.97 -1.30", "imaginary_wavenumber_cm⁻¹": 172, "over_the_lowest_site_eV": {"r²SCAN": 1.33, "HSE06": 1.35, "DD-PBE0": 1.36, "HISS": 1.39, "HSE06, relaxed": 1.36}, "prefactor_from_r²SCAN's_lowest_site_THz": {"100 °C": 81.0, "200 °C": 45.0, "300 °C": 31.0, "400 °C": 24.0}, "share_of_the_network's_resistance_in_r²SCAN": {"100 °C": "62%", "400 °C": "32%"}, "sets_the_barrier_in": ["r²SCAN"]}, {"step": "the proton moves to another O", "top": "a saddle", "sites": ["InGaZn2", "Ga2Zn"], "H_moves_Å": 2.97, "film's_change": {"furthest_move": "Zn by 0.49 Å", "bonds_broken": "1 Zn–O"}, "hydrogen": [{"nearest_O_Å": 1.16, "next_O_Å": 1.31, "between_those_O_Å": 2.46, "nearest_O's_metals": "Ga at 1.83 Å (4 O), Ga at 1.86 Å (4 O)", "Bader_charge_e": 0.6}], "atoms_within_3.5_Å_of_the_moving_H_xyz": "H 0.00 0.00 0.00; O 0.91 -0.21 -0.69; O -0.97 0.31 0.82; Ga 1.71 1.16 0.28; In -1.99 -1.21 -0.12; Ga 1.42 -1.95 -0.41; O -0.23 -2.58 0.19; O 0.67 2.56 -0.17; Zn -1.20 2.32 0.67; O 2.00 0.60 1.97; Zn -0.87 -0.15 2.83; O -2.00 -0.68 -2.15; O -0.16 1.60 -3.05", "imaginary_wavenumber_cm⁻¹": 603, "over_the_lowest_site_eV": {"r²SCAN": 1.35, "HSE06": 1.32, "DD-PBE0": 1.32, "HISS": 1.34, "HSE06, relaxed": 1.32}, "prefactor_from_r²SCAN's_lowest_site_THz": {"100 °C": 23.0, "200 °C": 13.0, "300 °C": 8.8, "400 °C": 6.9}, "share_of_the_network's_resistance_in_r²SCAN": {"100 °C": "10%", "400 °C": "7%"}, "sets_the_barrier_in": ["HSE06, relaxed"]}, {"step": "the proton moves to another O", "top": "a saddle", "sites": ["InGa2Zn", "In2Ga"], "H_moves_Å": 2.04, "film's_change": {"furthest_move": "In by 0.72 Å", "move_over_0.5_Å": "1 In and 1 O", "bonds_broken": "1 In–O and 1 Zn–O", "bonds_made": "1 Ga–O"}, "hydrogen": [{"nearest_O_Å": 1.203, "next_O_Å": 1.23, "between_those_O_Å": 2.42, "nearest_O's_metals": "Ga at 1.91 Å (4 O), In at 2.16 Å (6 O)", "Bader_charge_e": 0.6}], "atoms_within_3.5_Å_of_the_moving_H_xyz": "H 0.00 0.00 0.00; O 0.02 -0.84 0.86; O -0.15 0.78 -0.93; In -1.61 -0.74 -1.37; Ga 1.21 -0.01 -1.98; In 0.79 0.62 2.26; O 0.16 -1.47 -2.36; Ga 0.71 -2.62 0.85; O -2.75 0.76 -0.32; O 2.13 1.80 0.85; O 2.85 -0.17 -1.22; Ga -1.97 2.45 -0.67; Ga 3.23 0.34 0.52; O 2.71 -0.42 2.09", "imaginary_wavenumber_cm⁻¹": 780, "over_the_lowest_site_eV": {"r²SCAN": 1.44, "HSE06": 1.44, "DD-PBE0": 1.46, "HISS": 1.53, "HSE06, relaxed": 1.42}, "prefactor_from_r²SCAN's_lowest_site_THz": {"100 °C": 280.0, "200 °C": 140.0, "300 °C": 94.0, "400 °C": 70.0}, "share_of_the_network's_resistance_in_r²SCAN": {"100 °C": "4%", "400 °C": "8%"}}, {"step": "the proton moves to another O", "top": "a saddle", "sites": ["InGa2", "In3Zn"], "H_moves_Å": 1.54, "film's_change": {"furthest_move": "In by 0.70 Å", "move_over_0.5_Å": "1 In", "bonds_broken": "4 Zn–O", "bonds_made": "1 In–O and 1 Zn–O"}, "hydrogen": [{"nearest_O_Å": 1.18, "next_O_Å": 1.31, "between_those_O_Å": 2.48, "nearest_O's_metals": "Zn at 2.03 Å (4 O), In at 2.09 Å (4 O), In at 2.43 Å (5 O), In at 2.49 Å (6 O)", "Bader_charge_e": 0.61}], "atoms_within_3.5_Å_of_the_moving_H_xyz": "H 0.00 0.00 0.00; O -0.73 0.87 0.31; O 0.87 -0.97 -0.09; In 0.17 0.63 2.18; Zn -2.06 0.27 -1.11; O 1.03 1.02 -1.90; Ga 1.98 -0.52 -1.48; O 1.72 1.52 1.07; Ga 0.39 -2.53 0.81; O -2.09 -1.59 -0.83; O -0.07 -1.43 2.35; In 0.84 2.64 -0.46", "imaginary_wavenumber_cm⁻¹": 793, "over_the_lowest_site_eV": {"r²SCAN": 1.29, "HSE06": 1.32, "DD-PBE0": 1.35, "HISS": 1.38, "HSE06, relaxed": 1.32}, "prefactor_from_r²SCAN's_lowest_site_THz": {"100 °C": 1500.0, "200 °C": 640.0, "300 °C": 390.0, "400 °C": 270.0}, "share_of_the_network's_resistance_in_r²SCAN": {"100 °C": "0%", "400 °C": "1%"}, "sets_the_barrier_in": ["HSE06", "DD-PBE0"]}, {"step": "the proton moves to another O", "top": "a saddle", "sites": ["InZn3", "InGaZn"], "H_moves_Å": 1.85, "film's_change": {"furthest_move": "Zn by 0.66 Å", "move_over_0.5_Å": "1 Zn", "bonds_made": "1 Zn–O"}, "hydrogen": [{"nearest_O_Å": 1.136, "next_O_Å": 1.38, "between_those_O_Å": 2.5, "nearest_O's_metals": "Ga at 1.92 Å (4 O), Zn at 2.00 Å (4 O), In at 2.54 Å (6 O)", "Bader_charge_e": 0.62}], "atoms_within_3.5_Å_of_the_moving_H_xyz": "H 0.00 0.00 0.00; O 0.73 -0.85 -0.20; O -0.62 1.19 0.30; Zn 1.82 0.79 -0.56; Zn -1.95 0.43 1.56; O -1.40 -1.24 2.20; O 2.02 1.75 1.12; In -0.43 -2.68 1.12; O 1.14 1.33 -2.40; Ga 1.45 -2.26 -1.28; Zn -2.12 2.09 -0.72; In 0.34 3.03 1.03; In 0.03 -0.17 -3.25; O 0.08 -3.40 -0.82", "imaginary_wavenumber_cm⁻¹": 715, "over_the_lowest_site_eV": {"r²SCAN": 1.19, "HSE06": 1.29, "DD-PBE0": 1.33, "HISS": 1.46, "HSE06, relaxed": 1.3}, "prefactor_from_r²SCAN's_lowest_site_THz": {"100 °C": 570.0, "200 °C": 230.0, "300 °C": 140.0, "400 °C": 94.0}, "share_of_the_network's_resistance_in_r²SCAN": {"100 °C": "0%", "400 °C": "0%"}, "sets_the_barrier_in": ["HISS"]}], "long-range_barrier_eV": {"r²SCAN": 1.33, "HSE06": 1.32, "DD-PBE0": 1.35, "HISS": 1.46, "HSE06, relaxed": 1.32}, "its_range_across_methods": {"eV": 0.14, "percent_of_their_mean": 11}, "that_barrier_plus_the_lowest_site's_formation_energy_eV": {"r²SCAN": 0.39, "HSE06": 0.59, "DD-PBE0": 1.07, "HISS": 1.04, "HSE06, relaxed": 0.62}, "level_(+1/−1)_between_the_lowest_forms,_with_H⁻_alone_at_−1,_from_the_conduction_edge_eV": {"r²SCAN": 0.82, "HSE06": 0.61, "DD-PBE0": 0.13, "HISS": 0.22, "HSE06, relaxed": 0.58}, "that_level_with_the_lower_of_H⁻_and_a_hydroxyl_beside_two_trapped_electrons_eV": {"r²SCAN": 0.48, "HSE06": 0.22, "DD-PBE0": -0.23, "HISS": -0.03, "HSE06, relaxed": 0.19}, "methods_agree_on_that_one's_sign": false, "diffusivity": {"100 °C": {"log10_of_D_in_cm²/s": {"r²SCAN": -18.3, "HSE06": -18.3, "DD-PBE0": -18.4, "HISS": -19.1, "HSE06, relaxed": -18.3}, "range_in_decades": 0.8, "log10_of_D_at_the_edge": {"r²SCAN": -18.3, "HSE06": -18.3, "DD-PBE0": -24.4, "HISS": -20.0, "HSE06, relaxed": -18.3}, "proton's_over_deuteron's_in_r²SCAN": 2.3}, "200 °C": {"log10_of_D_in_cm²/s": {"r²SCAN": -14.7, "HSE06": -14.7, "DD-PBE0": -14.8, "HISS": -15.3, "HSE06, relaxed": -14.7}, "range_in_decades": 0.6, "log10_of_D_at_the_edge": {"r²SCAN": -14.7, "HSE06": -14.7, "DD-PBE0": -19.5, "HISS": -16.1, "HSE06, relaxed": -14.7}, "proton's_over_deuteron's_in_r²SCAN": 1.9}, "300 °C": {"log10_of_D_in_cm²/s": {"r²SCAN": -12.4, "HSE06": -12.4, "DD-PBE0": -12.5, "HISS": -12.9, "HSE06, relaxed": -12.4}, "range_in_decades": 0.5, "log10_of_D_at_the_edge": {"r²SCAN": -12.4, "HSE06": -12.4, "HSE06, relaxed": -12.4}, "proton's_over_deuteron's_in_r²SCAN": 1.7}, "400 °C": {"log10_of_D_in_cm²/s": {"r²SCAN": -10.7, "HSE06": -10.7, "DD-PBE0": -10.8, "HISS": -11.1, "HSE06, relaxed": -10.7}, "range_in_decades": 0.4, "log10_of_D_at_the_edge": {"r²SCAN": -10.7, "HSE06": -10.7, "DD-PBE0": -14.1, "HISS": -11.6, "HSE06, relaxed": -10.7}, "proton's_over_deuteron's_in_r²SCAN": 1.5}}, "Arrhenius_fit_of_D": {"activation_energy_eV": {"r²SCAN": 1.25, "HSE06": 1.26, "DD-PBE0": 1.26, "HISS": 1.33, "HSE06, relaxed": 1.26}, "log10_of_D0_in_cm²/s": {"r²SCAN": -1.4, "HSE06": -1.3, "DD-PBE0": -1.4, "HISS": -1.2, "HSE06, relaxed": -1.3}}, "notes": ["The defect was undone at 42 minima of charge +1, and the film gained under 0.05 eV at each."], "run_times": ["rough r²SCAN relaxations of a search, in our DFT code, 45 runs (168 atoms): 7 to 15 s each on one H200.", "rough r²SCAN searches for saddles, from guesses or nudged elastic bands, with their descents, in our DFT code, 117 runs (169 atoms): 25 to 189 s each on one H200.", "rough r²SCAN searches for saddles, from guesses or nudged elastic bands, with their descents, in our DFT code, 3 runs (169 atoms): 44 to 52 s each on one H100.", "rough r²SCAN relaxations of a search, in our DFT code (168 atoms): 13 s on one H100.", "rough r²SCAN searches for saddles, from guesses or nudged elastic bands, with their descents, in our DFT code, 2 runs (169 atoms): 202 to 260 s each on 8 vCPUs (AMD EPYC).", "rough r²SCAN relaxations of a search, in our DFT code, 2 runs (168 atoms): 47 to 50 s each on 8 vCPUs (Intel Xeon).", "r²SCAN relaxation and single point, in our DFT code, 5 runs (169 atoms): 13 to 21 s each on one H200.", "single points in HSE06, DD-PBE0, HISS, with the search for lower states, in our DFT code, 18 runs (169 atoms): 38 to 61 s each on one H200.", "HSE06 relaxation and single point, in our DFT code, 6 runs (169 atoms): 20 to 27 s each on one H200.", "the whole cell's rough r²SCAN force constants, by finite differences, in our DFT code, 18 runs (169 atoms): 111 to 168 s each on one H200.", "r²SCAN relaxation and single point, in our DFT code (169 atoms): 14 s on one H100.", "r²SCAN saddle search and single point, in our DFT code, 12 runs (169 atoms): 13 to 22 s each on one H200.", "HSE06 saddle search and single point, in our DFT code, 12 runs (169 atoms): 24 to 36 s each on one H200.", "the molecule H₂ in each method, in our DFT code (2 atoms): 68 s on one H200.", "r²SCAN saddle search and single point, in our DFT code, 2 runs (169 atoms): 309 to 455 s each on 8 vCPUs (Intel Xeon).", "single points in HSE06, DD-PBE0, HISS, with the search for lower states, in our DFT code, 2 runs (169 atoms): 44 to 54 s each on one H100.", "HSE06 saddle search and single point, in our DFT code, 2 runs (169 atoms): 35 to 39 s each on one H100.", "the whole cell's rough r²SCAN force constants, by finite differences, in our DFT code, 2 runs (169 atoms): 135 to 167 s each on one H100."]}